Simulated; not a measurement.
{"material": "amorphous SiO₂/largely crystalline HfO₂ with an oxide layer of 50% Ge and 50% Lu", "family": "dipole layers between amorphous silica and largely crystalline hafnia", "design": {"dopant": "Ge", "codopant": "Lu", "share": 50}, "added_cations_1e14_per_cm2": {"Ge": 3.63, "Lu": 3.63}, "method": "Learned potentials made this structure. NEP89 quenched the two films, and PET-MAD relaxed them, and then, with every mass set to 25 u, melted the middle of the stack at 5000 K, held it at 3200 K for 4.5 ps, cooled it to 1400 K in 9 ps and then to 100 K, and relaxed it. r²SCAN at 500 eV (PAW, Γ point, dipole correction) then relaxed it for up to 12 steps, towards 0.12 eV/Å. Atoms tagged 0 stayed where the potentials put them, and those tagged 2 moved as one body. The undoped stacks' and crystalline oxides' values were calculated beforehand in the DFT code, with the same PAW files. A threshold shift is the vacuum step of a blank, which is the same stack with a layer of HfO₂, less this stack's.", "check_against_measurements": "This method missed its check: for six elements, differences between mean shifts were 0.32 V off, where 0.25 was allowed and predicting no change gives 0.44. That supports a large change's direction, and not its size. The other quantities are unchecked. No measured shift was compared for Ge. No measured shift was compared for Lu.", "limits": "There is no silicon channel, gate metal or fixed charge, and the layer was put at the interface by hand. The potentials have no explicit long-range electrostatics. PET-MAD's energies favour large dipoles more than r²SCAN's do, so it probably exaggerates differences between layers. The slab's free faces can set its gap. The melt's height is fixed by an assumed volume for each oxide, which the added thickness mostly repeats.", "note": "This is one small glass. Its step scatters from glass to glass by 0.6 to 1.2 V, depending on the layer, so only the mean of many is a prediction. A state's shares are as the DFT code divides it among the atoms, and another division would give other shares.", "zero_of_the_shifts": "The blank only adds HfO₂ to HfO₂, which should shift nothing, yet its vacuum step lies 0.26 ± 0.05 V from that of the stack with no layer, for an unknown cause. So the zero of these shifts is unsure by about that much, and those from the blank were mostly more negative than the measured ones. This layer's mean shift is negative from the blank and positive from the stack with no layer, so the calculation doesn't show which way it moves a threshold.", "threshold_shift_of_all_cells_V": {"mean": -0.124, "standard_error": 0.075, "cells": 124, "mean_from_the_stack_with_no_layer": 0.142}, "r2SCAN": {"vacuum_step_hafnia_less_silica_eV": -1.697, "slab_gap_eV": 4.107, "highest_filled_state_shares": {"O": 0.95, "Si": 0.0, "Hf": 0.05, "Lu": 0.0, "Ge": 0.0}, "lowest_empty_state_shares": {"O": 0.58, "Si": 0.04, "Hf": 0.05, "Lu": 0.08, "Ge": 0.24}, "threshold_shift_V": 0.007, "largest_force_left_eV_per_angstrom": 0.048, "dopants": {"Ge": {"effective_coordination_number": 4.1, "oxygen_bond_angstrom": 1.783, "share_of_its_oxygens_on_Si": 0.43, "share_of_its_oxygens_on_Hf": 0.21}, "Lu": {"effective_coordination_number": 4.72, "oxygen_bond_angstrom": 2.202, "share_of_its_oxygens_on_Si": 0.4, "share_of_its_oxygens_on_Hf": 0.27}}, "Si_O_Si_bridges": 43, "oxygens_on_one_Si": 11, "O_O_bonds": 0}, "structure_from_the_learned_potentials": {"cell_angstrom": [10.5, 10.5, 29.0], "elements": "O O O O O O O O O Si O O Si Si O Si Si Si O O O O O O O Si O O O O O Si O O O O O O O O O O Si Si Si O Si O O O Si O O O Si Si O O Si Si Si O Si O Si Si O O Si O Si Si O Hf O O O O O O O Hf Hf O O O Hf Hf O Hf O O O Hf Hf O Hf O O O Hf O O O O O O Hf O O O O Hf O O Hf O Hf Hf O O O O Hf O Hf O O O O O Hf O Hf Hf O Hf Hf O Hf O Hf O O O O Lu Ge O O O Lu O Ge O Lu O Ge Ge Lu O O O O O O", "tags": "1001000100101011101011011101100011011110001100100000001011101111101100002221211212211121211222111111121212112122211111221221121112222212212221221111111111111111111111", "positions_angstrom": [[4.465, 3.097, 8.499], [7.977, 2.748, 6.863], [0.426, 9.484, 7.445], [2.51, 9.179, 13.108], [2.584, 2.646, 5.735], [4.185, 0.449, 6.196], [9.515, 9.741, 5.258], [1.68, 5.564, 9.966], [2.039, 4.202, 7.761], [7.746, 1.691, 8.058], [1.248, 9.51, 10.881], [6.371, 1.012, 7.601], [3.305, 2.007, 8.882], [0.568, 9.525, 5.819], [7.988, 7.001, 12.637], [5.118, 4.389, 9.275], [1.227, 5.15, 11.482], [9.56, 9.828, 8.233], [6.328, 10.279, 10.416], [1.297, 8.131, 5.321], [8.435, 6.27, 10.078], [4.211, 0.854, 9.488], [8.597, 4.931, 5.621], [10.156, 9.784, 12.845], [7.513, 2.063, 9.62], [1.602, 2.114, 11.266], [0.085, 3.268, 6.233], [7.848, 4.44, 11.775], [7.889, 6.366, 15.722], [8.351, 9.051, 7.477], [9.152, 0.88, 8.063], [5.559, 10.349, 6.854], [6.046, 4.078, 13.617], [10.221, 5.648, 11.827], [2.138, 6.81, 7.497], [2.342, 2.674, 9.954], [9.567, 9.525, 9.813], [6.696, 2.074, 12.058], [1.243, 3.561, 11.915], [9.245, 4.48, 8.205], [2.243, 1.184, 7.888], [7.773, 6.522, 7.572], [8.606, 5.897, 11.659], [1.868, 6.055, 14.131], [9.147, 3.828, 6.697], [1.614, 5.299, 5.438], [6.4, 3.753, 12.094], [8.038, 7.598, 5.236], [1.598, 0.23, 5.485], [6.657, 4.666, 8.832], [1.607, 3.85, 6.243], [4.051, 5.562, 8.755], [10.165, 6.702, 6.601], [6.602, 9.758, 5.714], [7.225, 1.062, 10.863], [1.216, 6.734, 6.162], [2.64, 0.995, 11.896], [3.116, 6.526, 15.055], [4.925, 9.943, 9.636], [2.69, 1.112, 6.318], [9.238, 7.13, 16.251], [2.25, 5.836, 12.565], [10.247, 10.247, 11.13], [3.91, 9.243, 10.744], [2.639, 9.856, 11.613], [8.066, 5.465, 8.753], [5.283, 4.116, 10.91], [8.546, 0.444, 11.593], [8.619, 6.443, 6.2], [5.19, 9.317, 8.086], [2.451, 5.576, 8.51], [8.099, 9.102, 5.865], [5.565, 3.935, 21.947], [4.096, 7.436, 23.334], [2.8, 2.188, 23.709], [4.568, 3.875, 18.18], [5.242, 9.185, 23.76], [6.977, 5.64, 20.088], [9.742, 0.468, 18.092], [8.095, 3.937, 21.757], [6.058, 2.264, 16.208], [6.682, 5.685, 22.238], [1.431, 2.188, 22.235], [1.786, 3.94, 18.192], [9.773, 3.798, 18.057], [8.922, 3.14, 14.782], [1.432, 9.187, 22.232], [0.493, 5.516, 18.293], [10.493, 2.185, 23.761], [3.087, 0.402, 19.589], [6.73, 7.442, 18.252], [2.801, 9.19, 23.707], [2.799, 5.691, 23.708], [4.095, 0.435, 23.337], [8.373, 3.926, 19.587], [1.727, 2.15, 20.076], [3.154, 3.894, 19.645], [4.182, 7.544, 17.74], [1.713, 5.693, 20.096], [0.779, 7.263, 14.143], [5.69, 9.198, 18.468], [2.846, 7.437, 21.75], [4.563, 0.322, 17.706], [5.24, 5.684, 23.76], [0.562, 1.792, 13.924], [8.05, 5.688, 23.714], [6.973, 2.236, 19.969], [5.743, 2.166, 18.239], [0.315, 3.938, 21.948], [6.934, 9.191, 20.119], [0.316, 7.438, 21.947], [10.494, 9.187, 23.76], [9.346, 7.437, 23.34], [1.67, 9.199, 20.085], [9.495, 2.18, 19.933], [5.692, 5.602, 18.406], [9.271, 8.413, 15.25], [0.366, 9.255, 18.447], [4.094, 3.934, 23.338], [8.096, 0.437, 21.755], [9.462, 5.783, 19.614], [8.052, 2.189, 23.715], [8.097, 7.436, 21.756], [0.454, 2.153, 18.444], [4.197, 5.783, 19.765], [6.683, 2.187, 22.24], [4.24, 2.032, 19.737], [9.482, 9.162, 19.914], [4.2, 9.148, 19.794], [2.845, 0.437, 21.751], [5.567, 0.437, 21.948], [9.348, 0.435, 23.338], [0.317, 0.437, 21.944], [1.431, 5.688, 22.234], [2.925, 7.414, 19.601], [5.242, 2.186, 23.764], [6.683, 9.186, 22.237], [8.357, 0.458, 19.637], [5.569, 7.436, 21.947], [9.345, 3.936, 23.341], [8.051, 9.189, 23.713], [8.253, 7.462, 19.62], [2.843, 3.937, 21.753], [10.493, 5.687, 23.762], [10.39, 6.015, 16.454], [5.423, 5.668, 16.31], [5.276, 0.437, 15.489], [0.155, 3.282, 14.91], [6.974, 0.311, 18.16], [3.359, 1.104, 14.985], [0.216, 1.329, 10.992], [6.933, 4.222, 15.519], [5.392, 8.488, 15.453], [1.687, 1.042, 15.182], [1.732, 0.374, 18.11], [8.698, 1.032, 13.648], [7.147, 10.376, 14.364], [0.9, 8.96, 13.863], [4.461, 7.1, 16.012], [7.428, 8.133, 14.313], [9.297, 7.866, 17.777], [1.219, 4.622, 14.638], [0.882, 2.278, 16.276], [7.073, 4.05, 17.988], [1.016, 9.92, 15.363], [1.447, 7.456, 18.205]]}, "structure_after_r2SCAN": {"cell_angstrom": [10.5, 10.5, 29.0], "elements": "O O O O O O O O O Si O O Si Si O Si Si Si O O O O O O O Si O O O O O Si O O O O O O O O O O Si Si Si O Si O O O Si O O O Si Si O O Si Si Si O Si O Si Si O O Si O Si Si O Hf O O O O O O O Hf Hf O O O Hf Hf O Hf O O O Hf Hf O Hf O O O Hf O O O O O O Hf O O O O Hf O O Hf O Hf Hf O O O O Hf O Hf O O O O O Hf O Hf Hf O Hf Hf O Hf O Hf O O O O Lu Ge O O O Lu O Ge O Lu O Ge Ge Lu O O O O O O", "tags": "1001000100101011101011011101100011011110001100100000001011101111101100002221211212211121211222111111121212112122211111221221121112222212212221221111111111111111111111", "positions_angstrom": [[4.476, 3.09, 8.459], [7.977, 2.748, 6.863], [0.426, 9.484, 7.445], [2.403, 9.169, 13.098], [2.584, 2.646, 5.735], [4.185, 0.449, 6.196], [9.515, 9.741, 5.258], [1.63, 5.533, 9.915], [2.039, 4.202, 7.761], [7.746, 1.691, 8.058], [1.282, 9.453, 10.788], [6.371, 1.012, 7.601], [3.324, 2.003, 8.866], [0.568, 9.525, 5.819], [8.028, 6.907, 12.537], [5.115, 4.383, 9.243], [1.258, 5.068, 11.422], [9.56, 9.828, 8.233], [6.328, 10.273, 10.404], [1.297, 8.131, 5.321], [8.508, 6.279, 10.041], [4.217, 0.841, 9.471], [8.597, 4.931, 5.621], [10.159, 9.736, 12.742], [7.489, 2.082, 9.605], [1.629, 2.054, 11.227], [0.085, 3.268, 6.233], [7.896, 4.361, 11.636], [8.147, 6.444, 15.471], [8.351, 9.051, 7.477], [9.152, 0.88, 8.063], [5.559, 10.349, 6.854], [6.121, 4.145, 13.504], [10.269, 5.576, 11.82], [2.138, 6.81, 7.497], [2.391, 2.682, 9.957], [9.56, 9.462, 9.794], [6.651, 2.06, 12.018], [1.211, 3.484, 11.895], [9.245, 4.48, 8.205], [2.243, 1.184, 7.888], [7.773, 6.522, 7.572], [8.672, 5.808, 11.582], [2.101, 5.96, 13.955], [9.147, 3.828, 6.697], [1.614, 5.299, 5.438], [6.423, 3.735, 11.998], [8.038, 7.598, 5.236], [1.598, 0.23, 5.485], [6.657, 4.666, 8.832], [1.607, 3.85, 6.243], [4.051, 5.562, 8.755], [10.165, 6.702, 6.601], [6.602, 9.758, 5.714], [7.216, 1.063, 10.834], [1.216, 6.734, 6.162], [2.67, 0.938, 11.83], [3.342, 6.494, 14.85], [4.92, 9.928, 9.636], [2.69, 1.112, 6.318], [9.538, 7.117, 15.951], [2.414, 5.706, 12.386], [10.299, 10.186, 11.062], [3.939, 9.213, 10.762], [2.627, 9.794, 11.604], [8.066, 5.465, 8.753], [5.272, 4.103, 10.87], [8.563, 0.476, 11.512], [8.619, 6.443, 6.2], [5.19, 9.317, 8.086], [2.451, 5.576, 8.51], [8.099, 9.102, 5.865], [5.913, 3.937, 21.612], [4.444, 7.438, 22.999], [3.148, 2.191, 23.374], [4.904, 3.885, 17.888], [5.59, 9.187, 23.425], [7.316, 5.638, 19.765], [10.062, 0.492, 17.77], [8.443, 3.939, 21.422], [6.348, 2.269, 15.915], [7.03, 5.687, 21.903], [1.779, 2.19, 21.9], [2.126, 3.93, 17.872], [10.103, 3.801, 17.769], [9.186, 3.17, 14.526], [1.78, 9.189, 21.897], [0.833, 5.498, 17.984], [10.841, 2.187, 23.426], [3.431, 0.404, 19.251], [7.051, 7.451, 17.942], [3.149, 9.192, 23.372], [3.147, 5.693, 23.373], [4.443, 0.437, 23.002], [8.702, 3.938, 19.265], [2.078, 2.148, 19.76], [3.485, 3.896, 19.323], [4.479, 7.546, 17.47], [2.042, 5.694, 19.764], [0.965, 7.093, 13.951], [6.02, 9.199, 18.17], [3.193, 7.439, 21.415], [4.866, 0.328, 17.43], [5.588, 5.687, 23.425], [0.74, 1.622, 13.764], [8.398, 5.69, 23.379], [7.313, 2.249, 19.643], [6.071, 2.18, 17.949], [0.663, 3.94, 21.613], [7.283, 9.203, 19.789], [0.664, 7.44, 21.612], [10.842, 9.189, 23.425], [9.694, 7.439, 23.005], [2.009, 9.212, 19.724], [9.824, 2.183, 19.638], [6.01, 5.615, 18.127], [9.624, 8.377, 14.867], [0.713, 9.279, 18.05], [4.442, 3.936, 23.003], [8.444, 0.439, 21.42], [9.791, 5.816, 19.27], [8.4, 2.191, 23.38], [8.445, 7.438, 21.421], [0.776, 2.16, 18.16], [4.522, 5.796, 19.469], [7.031, 2.189, 21.905], [4.58, 2.036, 19.429], [9.835, 9.164, 19.552], [4.545, 9.15, 19.496], [3.193, 0.439, 21.416], [5.915, 0.439, 21.613], [9.696, 0.438, 23.003], [0.665, 0.439, 21.609], [1.778, 5.69, 21.899], [3.238, 7.427, 19.272], [5.59, 2.188, 23.429], [7.031, 9.188, 21.902], [8.698, 0.457, 19.302], [5.917, 7.438, 21.612], [9.693, 3.938, 23.006], [8.399, 9.191, 23.378], [8.604, 7.491, 19.284], [3.191, 3.939, 21.418], [10.84, 5.689, 23.427], [10.64, 5.984, 16.181], [5.701, 5.679, 16.042], [5.49, 0.455, 15.247], [0.431, 3.204, 14.647], [7.295, 0.313, 17.839], [3.526, 0.987, 14.793], [0.257, 1.268, 10.899], [7.217, 4.235, 15.277], [5.596, 8.484, 15.186], [1.866, 0.887, 15.045], [2.072, 0.4, 17.769], [8.877, 1.048, 13.518], [7.365, 10.349, 14.226], [0.773, 8.819, 13.883], [4.701, 7.08, 15.75], [7.583, 8.155, 14.102], [9.591, 7.944, 17.401], [1.554, 4.508, 14.526], [1.124, 2.236, 16.041], [7.396, 4.06, 17.665], [1.143, 9.81, 15.385], [1.754, 7.449, 17.867]]}, "run_times": ["melt and quench of 2 cells with the learned potential PET-MAD, 64 runs (166 atoms): 2,081 to 5,269 s each on 4 vCPUs (AMD EPYC, Intel Xeon).", "r²SCAN relaxation, 128 runs (166 atoms): 111 to 739 s each on 16 vCPUs (AMD EPYC, Intel Xeon).", "HSE06 single point, 4 runs (166 atoms): 415 to 2,049 s each on 16 vCPUs (AMD EPYC, Intel Xeon)."]}